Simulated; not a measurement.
{"formula": "La4RuCu", "space_group": "C2/c", "property": "Bader charges", "method": {"name": "r²SCAN, with Bader's analysis of the density", "program": "our DFT code", "known_error": "In our tests on over 100 crystals, our DFT code's and VASP's mean charges of an element differed by 0.01 e in the median, and by about 0.3 e at most, in perchlorates, where our DFT code's match a calculation with all the electrons."}, "notes": ["Sites are numbered by element in the order of the structure's list, and are given only where an element's atoms differ by 0.05 e or more.", "A Bader charge is not an oxidation state: in a salt it's usually smaller, and in an alloy it also counts how the atoms share the space.", "Our own script averages the atoms' charges, and gives any maximum of the density on a bond between two like atoms of a non-metal or metalloid to those atoms.", "Electrons between the atoms, as in an electride, count as an atom's unless the density has a maximum there."], "values": {"mean_charges_e": {"La": 0.77, "Ru": -1.59, "Cu": -1.47}, "charges_of_unlike_sites_e": {"La1": 0.73, "La2": 0.8}, "mean_basin_volumes_Å3": {"La": 28.9, "Ru": 25.5, "Cu": 28.9}}, "structure": {"cell": {"a": 8.969, "b": 13.796, "c": 6.398, "beta": 120.7}, "sites": [["La", "8f", 0.1205, 0.1859, 0.0841], ["La", "8f", 0.2148, 0.4328, 0.311], ["Ru", "4e", 0, 0.0085, 0.25], ["Cu", "4e", 0, 0.6241, 0.25]], "relaxed_in": "r²SCAN", "starting_structure": "a calculated one from the Alexandria database"}, "ground_state": {"method": "r²SCAN", "program": "our DFT code", "energy_above_hull_meV_per_atom": 72, "magnetic_order": "none"}, "run_times": {"this_property": ["Our DFT code, r²SCAN single point with Bader charges (12 atoms, 288 k-points): 23 s on 16 vCPUs (AMD EPYC)."]}}